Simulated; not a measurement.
{"formula": "Mg2ZnS3", "space_group": "Cc", "property": "Raman spectrum", "method": {"name": "harmonic modes at Γ, from force constants, Born charges and Raman tensors by perturbation theory in r²SCAN, with Placzek's formula for a powder's areas at 532 nm and 300 K, off resonance", "program": "The DFT code, with our own scripts for the modes, their symmetries and their areas", "known_error": "In our tests on 40 insulators, half of 110 measured Raman lines were met within 1.4%, and nine in ten within 7%; the line of largest area was the one that is measured strongest in 8 of 10 crystals (whose spectra we took from memory), and no efficiency was set against a measured one."}, "notes": ["Strongest means of largest area. Widths aren't calculated, and a narrow line may stand taller.", "Only a few kinds of bond are examined in naming a mode's motion, so it may also stretch others.", "Stability away from Γ wasn't calculated.", "The remaining notes are on the crystal's structure and ground state.", "The gap in r²SCAN is typically 20 to 30% too narrow, by our tests."], "values": {"lines_allowed_by_symmetry": 33, "strongest_line_cm-1": 106, "strongest_line_percent_of_area": 24, "strongest_line_efficiency_1e-9_per_cm_per_sr": 9.8, "total_efficiency_1e-9_per_cm_per_sr": 42, "lines": [{"frequency_cm-1": 78, "symmetry": "A″", "area_percent_of_strongest": "<1", "kinetic_energy_and_motion": "Zn 47%, S 36%, Mg 17%"}, {"frequency_cm-1": 79, "symmetry": "A′", "area_percent_of_strongest": 3, "kinetic_energy_and_motion": "Zn 44%, S 37%, Mg 19%"}, {"frequency_cm-1": 100, "symmetry": "A″", "area_percent_of_strongest": 10, "kinetic_energy_and_motion": "Zn 50%, S 31%, Mg 20%"}, {"frequency_cm-1": 106, "symmetry": "A′", "area_percent_of_strongest": 100, "kinetic_energy_and_motion": "Zn 37%, S 35%, Mg 28%"}, {"frequency_cm-1": 112, "symmetry": "A′", "area_percent_of_strongest": 37, "kinetic_energy_and_motion": "S 41%, Mg 35%, Zn 24%"}, {"frequency_cm-1": 122, "symmetry": "A″", "area_percent_of_strongest": 22, "kinetic_energy_and_motion": "S 41%, Mg 36%, Zn 23%"}, {"frequency_cm-1": 143, "symmetry": "A″", "area_percent_of_strongest": 44, "kinetic_energy_and_motion": "Zn 41%, S 31%, Mg 28%"}, {"frequency_cm-1": 147, "symmetry": "A′", "area_percent_of_strongest": 12, "kinetic_energy_and_motion": "S 35%, Mg 33%, Zn 31%"}, {"frequency_cm-1": 159, "symmetry": "A′", "area_percent_of_strongest": 18, "kinetic_energy_and_motion": "S 41%, Mg 38%, Zn 21%"}, {"frequency_cm-1": 160, "symmetry": "A″", "area_percent_of_strongest": "<1", "kinetic_energy_and_motion": "S 41%, Mg 39%, Zn 20%"}, {"frequency_cm-1": 229, "symmetry": "A″", "area_percent_of_strongest": 7, "kinetic_energy_and_motion": "Zn 36%, S 35%, Mg 29%"}, {"frequency_cm-1": 231, "symmetry": "A′", "area_percent_of_strongest": 15, "kinetic_energy_and_motion": "S 42%, Zn 33%, Mg 25%; stretches Zn–S"}, {"frequency_cm-1": 243, "symmetry": "A′", "area_percent_of_strongest": 5, "kinetic_energy_and_motion": "S 53%, Mg 29%, Zn 18%"}, {"frequency_cm-1": 244, "symmetry": "A″", "area_percent_of_strongest": 1, "kinetic_energy_and_motion": "S 55%, Mg 27%, Zn 18%"}, {"frequency_cm-1": 266, "symmetry": "A″", "area_percent_of_strongest": 5, "kinetic_energy_and_motion": "S 57%, Mg 27%, Zn 16%; stretches Zn–S"}, {"frequency_cm-1": 282, "symmetry": "A′", "area_percent_of_strongest": 6, "kinetic_energy_and_motion": "S 81%; stretches Zn–S"}, {"frequency_cm-1": 282, "symmetry": "A″", "area_percent_of_strongest": 4, "kinetic_energy_and_motion": "S 86%; stretches Zn–S"}, {"frequency_cm-1": 284, "symmetry": "A′", "area_percent_of_strongest": 7, "kinetic_energy_and_motion": "S 83%; stretches Zn–S"}, {"frequency_cm-1": 292, "symmetry": "A″", "area_percent_of_strongest": 3, "kinetic_energy_and_motion": "S 89%; stretches Zn–S"}, {"frequency_cm-1": 296, "symmetry": "A′", "area_percent_of_strongest": 6, "kinetic_energy_and_motion": "S 93%; stretches Zn–S"}, {"frequency_cm-1": 303, "symmetry": "A″", "area_percent_of_strongest": 7, "kinetic_energy_and_motion": "S 90%; stretches Zn–S and Mg–S"}, {"frequency_cm-1": 328, "symmetry": "A′", "area_percent_of_strongest": 7, "kinetic_energy_and_motion": "Mg 63%, S 36%; stretches Mg–S"}, {"frequency_cm-1": 330, "symmetry": "A″", "area_percent_of_strongest": 3, "kinetic_energy_and_motion": "Mg 58%, S 42%; stretches Mg–S"}, {"frequency_cm-1": 333, "symmetry": "A″", "area_percent_of_strongest": 8, "kinetic_energy_and_motion": "Mg 63%, S 37%; stretches Mg–S"}, {"frequency_cm-1": 334, "symmetry": "A′", "area_percent_of_strongest": 4, "kinetic_energy_and_motion": "Mg 63%, S 36%; stretches Mg–S"}, {"frequency_cm-1": 340, "symmetry": "A′", "area_percent_of_strongest": 14, "kinetic_energy_and_motion": "Mg 55%, S 45%; stretches Mg–S"}, {"frequency_cm-1": 341, "symmetry": "A″", "area_percent_of_strongest": 13, "kinetic_energy_and_motion": "Mg 54%, S 46%; stretches Mg–S"}, {"frequency_cm-1": 345, "symmetry": "A′", "area_percent_of_strongest": 20, "kinetic_energy_and_motion": "Mg 54%, S 46%; stretches Mg–S"}, {"frequency_cm-1": 346, "symmetry": "A″", "area_percent_of_strongest": 3, "kinetic_energy_and_motion": "Mg 53%, S 47%; stretches Mg–S"}, {"frequency_cm-1": 349, "symmetry": "A′", "area_percent_of_strongest": 5, "kinetic_energy_and_motion": "S 53%, Mg 46%; stretches Mg–S"}, {"frequency_cm-1": 352, "symmetry": "A″", "area_percent_of_strongest": 8, "kinetic_energy_and_motion": "Mg 57%, S 43%; stretches Mg–S"}, {"frequency_cm-1": 353, "symmetry": "A″", "area_percent_of_strongest": 16, "kinetic_energy_and_motion": "Mg 50%, S 50%; stretches Mg–S"}, {"frequency_cm-1": 356, "symmetry": "A′", "area_percent_of_strongest": 10, "kinetic_energy_and_motion": "S 51%, Mg 49%; stretches Mg–S"}], "optical_modes_by_where_symmetry_allows_them": {"Raman and infrared": "16A′ + 17A″"}, "mean_electronic_permittivity": 4.24}, "structure": {"cell": {"a": 6.821, "b": 11.833, "c": 6.811, "beta": 109.32}, "sites": [["Mg", "4a", 0, 0.0836, 0], ["Mg", "4a", 0.001, 0.2529, 0.5003], ["Zn", "4a", 0.0017, 0.4187, 0.0016], ["S", "4a", 0.3662, 0.4156, 0.1202], ["S", "4a", 0.3795, 0.2439, 0.6211], ["S", "4a", 0.3816, 0.0777, 0.1346]], "relaxed_in": "r²SCAN", "starting_structure": "a calculated one from the Alexandria database"}, "ground_state": {"method": "r²SCAN", "program": "dft", "energy_above_hull_meV_per_atom": 31, "magnetic_order": "none"}, "notes_on_the_results": {"notes": ["In the vibration at 106 cm⁻¹, with the largest move of an atom taken as 0.1 Å, the first-order changes of length include −0.02 to +0.03 Å for Zn–S (2.35 to 2.36 Å long).", "Polar modes are given at their transverse frequencies, with only the Raman area that is scattered within about 15 cm⁻¹ of those. Their longitudinal and oblique waves scatter at other frequencies, up to 418 cm⁻¹, and are left out of the lines, the total and the shares."]}, "run_times": {"this_property": ["r²SCAN DFPT Γ-point phonons, permittivity and Born charges with their ground state (12 atoms, 36 k-points, further k-points of its own for the field's response): 44 s on 16 vCPUs (AMD EPYC).", "r²SCAN DFPT Raman tensors and χ⁽²⁾ with their ground state (12 atoms, 3×3×3 k-mesh, 5×5×5 k-mesh for the density and further k-points of its own for the field's response): 2.6 min on 16 vCPUs (AMD EPYC).", "Together these used 53 vCPU-minutes."]}}